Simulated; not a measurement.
{"formula": "Mn6O5F7", "space_group": "P1", "property": "relaxed structure and formation energy", "method": {"name": "r²SCAN+U (U = 1.7 eV on Mn)", "program": "dft", "known_error": "On oxides and halides with a U in our tests, it missed measured formation enthalpies by 0.03 eV per atom and volumes by 1% on average. Its competing phases and elements may have used any of our builds. Put on one zero, their energies agreed within 0.13 meV per atom in nine of ten, but about one magnetic run in fifty ended in another state."}, "notes": ["A learned potential took the relaxation's first steps, and DFT finished it. No distortion of lower symmetry was looked for, except any that an order of spins or orbitals brings, so the crystal may be unstable against one.", "The hull is built from a list of measured and predicted phases of these elements, in the same method. Most of those were relaxed by a learned potential and then loosely by DFT, which in a few left the potential's cell as it was.", "The energies of the metals with a U, and of O₂, F₂ and Cl₂, each have a shift that is fitted to measured formation enthalpies.", "In our tests on fluorides of Cr and Co, the method favoured the metal's higher valence by about 0.2 eV per metal atom, which bears on the energy above the hull.", "The states at the Fermi level are averaged over about 0.1 eV.", "A label such as Mn1 counts that element's sites, in the structure's order.", "The formation energy is relative to Mn's fitted energy, O₂'s fitted energy and F₂'s fitted energy.", "r²SCAN+U can choose the wrong magnetic order, or give one to a crystal that really has none."], "caution": "Some of these results are doubtful; see the notes after them.", "structure": {"cell": {"a": 5.52, "b": 5.646, "c": 7.182, "alpha": 74.25, "beta": 74.67, "gamma": 72.33}, "sites": [["Mn", "1a", 0, 0, 0], ["Mn", "1a", 0.0057, 0.0293, 0.4928], ["Mn", "1a", 0.3688, 0.2831, 0.138], ["Mn", "1a", 0.403, 0.3408, 0.6629], ["Mn", "1a", 0.694, 0.6602, 0.3197], ["Mn", "1a", 0.7032, 0.6735, 0.8237], ["O", "1a", 0.1031, 0.094, 0.2073], ["O", "1a", 0.4973, 0.4389, 0.8537], ["O", "1a", 0.6619, 0.9898, 0.1558], ["O", "1a", 0.7267, 0.3309, 0.4911], ["O", "1a", 0.9105, 0.9105, 0.7828], ["F", "1a", 0.0323, 0.3815, 0.8134], ["F", "1a", 0.0821, 0.6039, 0.1604], ["F", "1a", 0.2876, 0.235, 0.4692], ["F", "1a", 0.3025, 0.7225, 0.4897], ["F", "1a", 0.3745, 0.9637, 0.8463], ["F", "1a", 0.6109, 0.5338, 0.1267], ["F", "1a", 0.7624, 0.7821, 0.5248]], "relaxed_in": "r²SCAN+U (U = 1.7 eV on Mn)", "before_relaxation": {"source": "a calculated one from the Materials Project", "space_group": "P1", "cell": {"a": 5.631, "b": 5.736, "c": 7.307, "alpha": 74.02, "beta": 74.25, "gamma": 72.43}, "sites": [["Mn", "1a", 0, 0, 0], ["Mn", "1a", 0.0042, 0.0309, 0.4948], ["Mn", "1a", 0.3675, 0.2837, 0.1395], ["Mn", "1a", 0.3964, 0.3421, 0.6639], ["Mn", "1a", 0.691, 0.6616, 0.3215], ["Mn", "1a", 0.6993, 0.6727, 0.8253], ["O", "1a", 0.1069, 0.0937, 0.2067], ["O", "1a", 0.4939, 0.4347, 0.8568], ["O", "1a", 0.6613, 0.9957, 0.1601], ["O", "1a", 0.7203, 0.3296, 0.4899], ["O", "1a", 0.9062, 0.9124, 0.7849], ["F", "1a", 0.0276, 0.3797, 0.8169], ["F", "1a", 0.0776, 0.6026, 0.1591], ["F", "1a", 0.2786, 0.242, 0.4678], ["F", "1a", 0.3076, 0.727, 0.4938], ["F", "1a", 0.3712, 0.9637, 0.8428], ["F", "1a", 0.5991, 0.5423, 0.1275], ["F", "1a", 0.7768, 0.7725, 0.5256]]}}, "values": {"formation_energy_eV_per_atom": -2.445, "energy_above_hull_meV_per_atom": 43, "band_gap_eV": 0.0, "states_at_fermi_level_per_eV_per_atom": 0.09, "unenhanced_sommerfeld_coefficient_mJ_per_K2_per_mol_of_atoms": 0.21, "density_g_per_cm3": 4.48, "volume_Å3_per_atom": 11.18, "magnetic_order": "ferromagnetic", "kind_of_order_is_decided_in_this_method": false, "net_moment_μB_per_formula_unit": 25.0, "dimensions_of_bonding": 3, "is_polar": true, "nearest_neighbours_Å": {"Mn–O": 1.85, "Mn–F": 1.93}, "neighbours": {"Mn1, Mn2 and Mn3": "3 O at 1.91 to 2.02 Å and 3 F at 1.99 to 2.26 Å [MnO₃F₃ octahedron, uneven bonds, angles 71 to 121°]", "Mn4": "2 O at 1.85 and 1.88 Å and 4 F at 1.96 to 2.21 Å [MnO₂F₄ octahedron, uneven bonds, angles 73 to 112°]", "Mn5 and Mn6": "2 O at 1.90 to 1.93 Å and 4 F at 1.93 to 2.16 Å [MnO₂F₄ octahedron, uneven bonds, angles 75 to 107°]", "O1 and O2": "3 Mn at 1.85 to 2.02 Å", "O3 and O4": "3 Mn at 1.88 to 1.93 Å", "O5": "3 Mn (1 at 1.93, 1 at 1.98 and 1 at 1.99 Å)", "F1, F2, F3, F4 and F5": "3 Mn at 1.96 to 2.26 Å", "F6": "3 Mn (1 at 1.93, 1 at 2.08 and 1 at 2.20 Å)", "F7": "3 Mn (1 at 1.95, 1 at 2.03 and 1 at 2.15 Å)"}, "shortest_distances_of_other_pairs_Å": {"Mn–Mn": 3.03}, "lowest_mixture_of_other_formulas": [{"formula": "MnF2", "space_group": "P4_2/mnm", "share_of_atoms": 0.583, "formation_energy_eV_per_atom": -2.953, "structure_is_from": "the Materials Project"}, {"formula": "MnO2", "space_group": "P4_2/mnm", "share_of_atoms": 0.417, "formation_energy_eV_per_atom": -1.836, "structure_is_from": "the Materials Project"}], "energy_above_that_mixture_meV_per_atom": 43}, "notes_on_the_results": {"notes": ["Through their 3 O and 3 F, Mn1 to Mn3 each share edges with 2 Mn, and corners with 8 Mn (Mn–O/F–Mn 117 to 138°). Through their 2 O and 4 F, Mn4 to Mn6 each share edges with 2 Mn, and corners with 8 Mn (Mn–O/F–Mn 117 to 138°).", "Another structure of this formula, one from the Materials Project in space group C2, lies 6 meV per atom below the crystal. That structure has a formation energy of −2.450 eV per atom and 11.3 Å³ per atom, and is listed with 18 atoms in its primitive cell. On its own mesh of k-points, that structure's gap is zero in r²SCAN+U (a full calculation may find another magnetic order, and a gap that differs by about 1 eV).", "Occupations of the d shells' natural orbitals, out of 1 for each spin, with U = 1.7 eV on Mn: Mn1, majority 1.00, 0.99 × 2, 0.98, 0.62 and minority 0.19, 0.09, 0.07, 0.05, 0.04; Mn2, majority 1.00, 0.99 × 2, 0.97, 0.57 and minority 0.20, 0.10, 0.08, 0.05, 0.04; Mn3, majority 1.00, 0.99, 0.98, 0.94, 0.72 and minority 0.15, 0.10, 0.06, 0.05, 0.04; Mn4, majority 0.99 × 3, 0.98, 0.54 and minority 0.21, 0.10, 0.09, 0.06, 0.04. Other sites are left out.", "The electrons with a U may settle in several states, and this is the lowest that a search found in this cell.", "It has no gap, as the valence and conduction bands overlap, by at least 0.22 eV.", "The crystal comes out as a metal with its U, which suits insulators: a U favours moments, and an order of charges or orbitals that would open a gap can be missed."]}, "run_times": {"relaxation_and_ground_state": ["The learned potential PET-OMat, first guess at the structure, which DFT may not use (18 atoms): 17 s on 4 vCPUs (AMD EPYC).", "r²SCAN+U single point, 59 runs (spin-polarised): from 14 s (18 atoms, 48 k-points) to 3.9 min (18 atoms, 480 k-points) on 16 vCPUs, summing to 69 min.", "r²SCAN+U single point, 2 runs (18 atoms, 36 k-points, spin-polarised, light settings): 41 to 56 s each on 4 vCPUs (Intel Xeon).", "r²SCAN+U search for the lowest filling of the orbitals, 2 runs (18 atoms, 18 k-points, spin-polarised, light settings): 53 to 78 s each on 4 vCPUs (Intel Xeon).", "r²SCAN+U relaxation, 8 runs (spin-polarised): from 2.4 min (18 atoms, 210 k-points, 6 steps) to 7.2 min (18 atoms, 224 k-points, 17 steps) on 16 vCPUs (Intel Xeon), summing to 42 min.", "r²SCAN+U single point with band energies, 5 runs (18 atoms, 480 k-points, spin-polarised): from 2.2 min (bands at 15 k-points) to 4.5 min (bands at 297 k-points) on 16 vCPUs (Intel Xeon), summing to 16 min.", "Together these used 34 vCPU-hours."]}}